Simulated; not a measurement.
{"material": "amorphous HfSiO₄", "defect": "Zr in place of Hf", "method": "These results are calculated by density functional theory, in the hybrid HSE06 unless a key names another functional. The film is modelled by 6 periodic cells, with no surface, which were chosen from 8 for a low energy, a wide gap and few dangling bonds. First the learned potential PET-MAD-S 1.6 quenched them from the melt at about 70 K/ps, with springs to keep hot anions from pairing. r²SCAN then aged each by keeping whichever of over 100 local disturbances lowered it, and r²SCAN+rVV10 relaxed it to zero stress. Plain r²SCAN then relaxed its atoms once more. Each site is a random Hf atom of a cell. The film only relaxes about the defect, and isn't melted or annealed with it, so an impurity that was there during growth may be bonded otherwise. Our plane-wave PAW DFT code relaxed each charge at fixed volume and spin, first in r²SCAN (500 eV) from distorted starts and from the neighbouring charges' structures, and then in HSE06 (450 eV) from the best of those, at Γ. Spin–orbit coupling and zero-point motion are left out. Charged cells have Kumagai and Oba's correction, and vertical levels that of Gake et al., both in our own code, with the film's dielectric constants from perturbation theory in r²SCAN, at Γ in one to three of its cells.", "known_error": "In our tests, mostly on vacancies, H and main-group guests in oxides and nitrides, a site's thermodynamic level in HSE06 moved by 0.05 eV in VASP at the same structures (root mean square), by 0.2 in a cell four times as large, and by 0.2 with 60% more starts, which moved a mean of six sites by 0.1. Most hardly moved, and a few by 1 eV or more. Those starts moved HSE06's vertical levels by 0.4 eV, and formation energies in both HSE06 and r²SCAN by 0.2, apart from two sites in Si₃N₄. Where we compared them, HSE06's gaps of such cells lay from about 1.5 eV under measured ones (SiO₂ and AlN) to about 1 over (Nb₂O₅), so whether a level near an edge is in a real film's gap isn't settled.", "check_against_measurements": "In HSE06, eleven vertical levels in amorphous oxides were 0.9 eV from measured absorption, photoemission and detrapping energies (root mean square), which misses our bar of 0.6, though an absorption also has the attraction that these leave out. The error in a change was 1.2 eV, against 2.1 for predicting none. HSE06's thermodynamic levels in two silicate glasses failed against redox potentials in melts: under 80% of pairs were in order, and changes were worse than predicting none. A melt compensates each charge and these cells don't, and the errors follow the defect's charge, by about 1 eV for each unit.", "definitions": "A level is the Fermi level at which two relaxed charges are equal in energy, whatever barrier lies between them. A vertical level keeps the atoms of its first charge, and has no attraction between electron and hole. Each method's edges are its own highest filled and lowest empty levels of the same cell with nothing added. They can be tail states, and they and the film's own traps can lie on the miscoordinated atoms that a fast quench leaves. U is the level at which a charge gains an electron less that at which it loses one. It is given only at sites where every carrier is on or beside the defect, and the spin on the Zr changes in both steps with no bond between anions made or broken, so its mean needn't be the difference of the mean levels. A carrier counts as spread if under about half of it lies in a sphere of 15 atoms' volume. So small a cell can't hold a shallow, hydrogen-like state. A state with no unpaired electron is spin-restricted. Each method has its own state of each charge, which is the lowest that it found, except that one with a spread carrier has to be 0.7 eV lower to count, and one with a carrier trapped elsewhere 0.5 eV. Charges that weren't tried can be lower, as the film itself can trap further carriers. A bond is any contact within 0.45 Å of the covalent radii's sum that no third atom bridges at over 80°. Formation energies have the Fermi level at the method's own valence edge, and exchange atoms with ω-Zr and hcp Hf. They leave out what the glass itself gained, where undoing the defect shows a gain. If the Zr held all the change, its formal valence would be the charge plus 4. An atom's spin or share is that in its Voronoi cell.", "charges_tried": ["+1", "0", "−1"], "site": "5 of 6", "place_angstrom": [10.35, 4.05, 7.98], "bonds_of_the_Hf_that_was_there_in_r2scan": "O at 1.94, O at 1.98, O at 2.08, O at 2.13, O at 2.15, O at 2.29 Å", "the_host_cells_atoms_by_number_of_bonds_in_r2scan": {"Hf": {"5": 5, "6": 9, "7": 4}, "O": {"2": 40, "3": 29, "4": 3}, "Si": {"4": 18}}, "structure_before_relaxing_made_from_the_r2scan_host": {"lattice_angstrom": [[11.917, 0.089, -0.048], [0.1, 10.959, -0.023], [-0.044, -0.022, 11.707]], "positions_angstrom": {"Hf1": [8.77, 1.28, 11.3], "Hf2": [3.52, 7.93, 1.06], "Hf3": [5.63, 10.28, 0.23], "Hf4": [7.26, 10.35, 9.0], "Hf5": [11.68, 1.98, 4.82], "Hf6": [3.83, 9.63, 4.35], "Hf7": [6.43, 8.06, 6.2], "Hf8": [4.87, 8.41, 9.19], "Hf9": [7.52, 6.52, 8.94], "Hf10": [10.15, 3.34, 2.2], "Hf11": [7.11, 8.44, 2.9], "Hf12": [7.24, 3.29, 9.19], "Hf13": [11.33, 5.19, 5.19], "Hf14": [0.29, 3.2, 10.49], "Hf15": [1.76, 10.79, 9.39], "Hf16": [8.92, 8.49, 11.28], "Hf17": [0.06, 0.48, 0.44], "O18": [3.36, 3.97, 8.41], "O19": [3.06, 6.53, 9.05], "O20": [10.43, 0.71, 10.25], "O21": [10.52, 1.32, 3.08], "O22": [12.01, 10.23, 8.63], "O23": [5.75, 6.94, 8.07], "O24": [9.33, 9.65, 9.22], "O25": [10.73, 4.71, 10.14], "O26": [1.11, 6.04, 4.98], "O27": [8.04, 8.33, 4.79], "O28": [8.25, 10.84, 2.82], "O29": [1.53, 7.56, 7.08], "O30": [10.36, 8.79, 5.96], "O31": [9.82, 6.41, 4.9], "O32": [5.85, 2.89, 10.71], "O33": [8.52, 4.91, 8.46], "O34": [10.9, 3.3, 6.06], "O35": [6.68, 6.6, 2.67], "O36": [0.69, 7.6, 9.62], "O37": [2.1, 0.93, 7.92], "O38": [6.04, 6.36, 5.38], "O39": [10.88, 8.17, 11.49], "O40": [10.05, 0.55, 7.5], "O41": [5.52, 9.01, 1.8], "O42": [1.62, 1.9, 5.44], "O43": [7.21, 8.32, 9.88], "O44": [6.12, 0.85, 1.35], "O45": [4.07, 4.96, 10.86], "O46": [11.17, 2.48, 0.46], "O47": [8.79, 6.39, 10.75], "O48": [5.72, 9.12, 4.58], "O49": [7.51, 0.25, 7.24], "O50": [1.34, 0.48, 1.91], "O51": [11.59, 3.72, 3.56], "O52": [8.39, 8.41, 1.4], "O53": [8.7, 1.75, 5.4], "O54": [8.72, 2.66, 7.79], "O55": [5.89, 9.38, 7.68], "O56": [8.45, 2.06, 1.49], "O57": [3.17, 10.62, 5.87], "O58": [5.26, 4.59, 3.55], "O59": [1.71, 7.49, 0.34], "O60": [3.64, 10.64, 0.53], "O61": [10.53, 9.63, 3.43], "O62": [11.61, 11.06, 5.31], "O63": [3.98, 2.03, 6.62], "O64": [7.8, 10.4, 11.31], "O65": [11.17, 5.58, 7.12], "O66": [5.84, 3.29, 7.88], "O67": [8.3, 7.44, 7.07], "O68": [1.64, 4.57, 10.28], "O69": [4.63, 8.21, 11.17], "O70": [11.74, 2.81, 8.69], "O71": [3.7, 0.37, 3.22], "O72": [0.91, 9.76, 11.18], "O73": [3.19, 7.84, 5.03], "O74": [5.96, 4.7, 0.99], "O75": [5.39, 10.35, 9.91], "O76": [4.39, 4.5, 6.05], "O77": [10.21, 10.81, 1.0], "O78": [7.63, 1.3, 9.68], "O79": [8.87, 3.71, 3.67], "O80": [2.84, 9.01, 8.9], "O81": [6.82, 2.05, 3.62], "O82": [2.78, 9.19, 2.49], "O83": [6.51, 5.19, 10.09], "O84": [8.66, 3.46, 10.85], "O85": [9.91, 4.9, 1.0], "O86": [6.94, 3.88, 5.46], "O87": [0.75, 8.63, 4.77], "O88": [1.23, 1.33, 10.74], "O89": [4.13, 6.35, 1.94], "Si90": [8.7, 1.27, 6.96], "Si91": [7.29, 1.24, 2.34], "Si92": [7.84, 2.89, 4.58], "Si93": [0.51, 8.15, 11.15], "Si94": [2.66, 1.13, 6.41], "Si95": [5.55, 4.38, 11.16], "Si96": [5.65, 4.84, 5.11], "Si97": [10.5, 10.73, 8.84], "Si98": [9.23, 7.66, 5.71], "Si99": [9.9, 10.86, 2.62], "Si100": [9.46, 4.92, 11.15], "Si101": [11.31, 9.56, 4.89], "Si102": [1.93, 7.63, 8.61], "Si103": [4.38, 3.44, 7.26], "Si104": [5.5, 5.56, 2.29], "Si105": [2.92, 10.8, 1.99], "Si106": [3.04, 4.97, 9.63], "Si107": [1.69, 7.47, 5.45], "Zr108": [10.35, 4.05, 7.98]}}, "gap_in_hse06_ev": 5.92, "gap_in_r2scan_ev": 4.71, "levels": [{"charges": "+1/0", "above_valence_edge_in_hse06_ev": 0.52, "below_conduction_edge_in_hse06_ev": 5.4, "above_valence_edge_in_r2scan_ev": -0.26, "notes_on_hse06": ["Here the spin changes on the atoms beside the Zr, and hardly on the Zr itself."]}, {"charges": "0/−1", "above_valence_edge_in_hse06_ev": 5.5, "below_conduction_edge_in_hse06_ev": 0.42, "above_valence_edge_in_r2scan_ev": 4.6, "notes_on_hse06": ["Here a carrier lies mainly on the film's atoms beyond the defect's first neighbours at charge −1, in a trap that the film has anyway or that the defect made."]}], "vertical_levels": [{"from_charge": "+1", "to_charge": "0", "above_valence_edge_in_hse06_ev": 2.37, "below_conduction_edge_in_hse06_ev": 3.55}], "states_in_hse06": [{"charge": "+1", "unpaired_electrons": 1, "carriers": "on or beside the defect", "lowest_of_the_charges_tried_at_fermi_levels": "below 0.52 eV", "formation_energy_in_r2scan_ev": 0.41, "correction_included_in_hse06_ev": 0.13, "bonds_of_the_added_Zr": "O at 1.94, O at 2.06, O at 2.07, O at 2.13, O at 2.15, O at 2.27 Å", "atoms_with_most_spin": [{"atom": "O65", "spin": 0.85, "from_the_added_atom_angstrom": 2.1, "bonds": "Zr at 2.13, Hf at 2.16 Å"}, {"atom": "O31", "spin": 0.15, "from_the_added_atom_angstrom": 3.7, "bonds": "Si at 1.61, Hf at 1.97 Å"}], "other_minima": [{"uncorrected_energy_over_this_in_hse06_ev": 0.47, "unpaired_electrons": 1}], "unpaired_electrons_tried_in_either_method": [1], "starts": {"HSE06": 3, "r²SCAN": 8}, "largest_force_ev_per_angstrom": 0.038, "relaxed_positions_of_atoms_that_moved_over_0.15_angstrom": {"Hf13": [11.37, 5.15, 5.0], "O31": [9.8, 6.33, 5.14], "O34": [11.04, 3.42, 6.05], "O65": [11.1, 5.77, 7.05]}}, {"charge": "0", "unpaired_electrons": 0, "lowest_of_the_charges_tried_at_fermi_levels": "above 0.52 eV and below 5.50 eV", "formation_energy_in_r2scan_ev": 0.15, "bonds_of_the_added_Zr": "O at 1.93, O at 1.98, O at 2.09, O at 2.15, O at 2.17, O at 2.32 Å", "unpaired_electrons_tried_in_either_method": [0], "starts": {"HSE06": 1, "r²SCAN": 8}, "largest_force_ev_per_angstrom": 0.02}, {"charge": "−1", "unpaired_electrons": 1, "carriers": "some trapped elsewhere in the film", "lowest_of_the_charges_tried_at_fermi_levels": "above 5.50 eV", "formation_energy_in_r2scan_ev": 4.75, "correction_included_in_hse06_ev": 0.23, "bonds_of_the_added_Zr": "O at 1.93, O at 1.98, O at 2.06, O at 2.16, O at 2.16, O at 2.33 Å", "atoms_with_most_spin": [{"atom": "Hf9", "spin": 0.37, "from_the_added_atom_angstrom": 3.8, "bonds": "O at 1.96, O at 2.10, O at 2.10, O at 2.12, O at 2.23, O at 2.23 Å"}, {"atom": "Hf16", "spin": 0.24, "from_the_added_atom_angstrom": 5.6, "bonds": "O at 1.99, O at 2.00, O at 2.16, O at 2.23, O at 2.29, O at 2.34 Å"}], "unpaired_electrons_tried_in_either_method": [1], "starts": {"HSE06": 2, "r²SCAN": 8}, "largest_force_ev_per_angstrom": 0.025, "relaxed_positions_of_atoms_that_moved_over_0.15_angstrom": {"Hf9": [7.65, 6.61, 8.99], "Hf16": [8.88, 8.46, 11.14], "O43": [7.0, 8.39, 9.94], "O47": [8.7, 6.31, 10.93], "O52": [8.23, 8.42, 1.29]}}]}